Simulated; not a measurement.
{"formula": "LaCr(AsO4)2", "space_group": "P-3m1", "property": "infrared spectrum", "method": {"name": "r²SCAN+U (U = 1 eV on Cr), from the harmonic vibrations at Γ and the Born charges, with those charges from Berry phases, and with the electronic permittivity in HSE06", "program": "dft", "known_error": "In our tests of r²SCAN on 200 measured infrared and Raman lines of 41 crystals, half of the frequencies were within 1.6% and nine in ten within 7%, soft ones worst, but no intensity was compared with a measurement; none of those tests was on a magnet."}, "notes": ["By symmetry, the optical modes are 4A1g + 5Eg, seen in Raman spectra alone; 5A2u + 6Eu, seen in infrared spectra alone; and A1u + A2g, seen in neither.", "Only a few kinds of bond are examined in naming a mode's motion, so it may also stretch others.", "The magnetic order has less symmetry than the atoms, and the modes are averaged over its domains, so any splitting that it causes is left out.", "The lines are at their harmonic, transverse frequencies, and a negative one is imaginary. Stability away from Γ wasn't calculated. Intensities are areas, averaged over directions and for a mole of the formula as it's written. A relative one has the largest as 100, and is null where symmetry forbids the line. Brackets give the direction of the field that is absorbed. Only the main shares of the kinetic energy are given.", "The remaining notes are on the crystal's structure and ground state.", "In our tests on oxides, the gap in r²SCAN with a U missed measured ones by 0.5 eV on average, and was about as often too wide as too narrow.", "r²SCAN+U can choose the wrong magnetic order, or give one to a crystal that really has none."], "caution": "Some of these results are doubtful; see the notes after them.", "values": {"infrared_active_lines": 11, "strongest_line_cm-1": null, "as_calculated_for_the_unstable_structure": {"strongest_line_cm-1": 846, "its_intensity_km_per_mol": 4592, "total_intensity_km_per_mol": 9427, "highest_polar_longitudinal_frequency_cm-1": 973, "lines": [{"frequency_cm-1": -97, "symmetry": "A2g", "relative_intensity": null, "raman_active": false, "kinetic_energy": "O 100%", "motion": "turns AsO₄ groups"}, {"frequency_cm-1": -77, "symmetry": "Eu (⊥ c)", "relative_intensity": 13, "raman_active": false, "kinetic_energy": "La 49%, O 44%"}, {"frequency_cm-1": 82, "symmetry": "A1u", "relative_intensity": null, "raman_active": false, "kinetic_energy": "O 100%", "motion": "turns AsO₄ groups"}, {"frequency_cm-1": 139, "symmetry": "Eg", "relative_intensity": null, "raman_active": true, "kinetic_energy": "O 77%, As 23%", "motion": "shifts AsO₄ groups"}, {"frequency_cm-1": 173, "symmetry": "A2u (∥ c)", "relative_intensity": 4, "raman_active": false, "kinetic_energy": "La 63%, As 29%"}, {"frequency_cm-1": 177, "symmetry": "Eu (⊥ c)", "relative_intensity": 0, "raman_active": false, "kinetic_energy": "O 63%, La 20%"}, {"frequency_cm-1": 198, "symmetry": "A1g", "relative_intensity": null, "raman_active": true, "kinetic_energy": "As 75%, O 25%", "motion": "shifts AsO₄ groups"}, {"frequency_cm-1": 198, "symmetry": "Eg", "relative_intensity": null, "raman_active": true, "kinetic_energy": "O 75%, As 25%"}, {"frequency_cm-1": 285, "symmetry": "Eu (⊥ c)", "relative_intensity": 34, "raman_active": false, "kinetic_energy": "O 59%, Cr 39%"}, {"frequency_cm-1": 319, "symmetry": "Eu (⊥ c)", "relative_intensity": 0, "raman_active": false, "kinetic_energy": "O 90%", "motion": "bends AsO₄ groups"}, {"frequency_cm-1": 348, "symmetry": "Eg", "relative_intensity": null, "raman_active": true, "kinetic_energy": "O 95%", "motion": "bends AsO₄ groups"}, {"frequency_cm-1": 365, "symmetry": "A2u (∥ c)", "relative_intensity": 2, "raman_active": false, "kinetic_energy": "Cr 40%, O 34%, As 19%"}, {"frequency_cm-1": 395, "symmetry": "Eg", "relative_intensity": null, "raman_active": true, "kinetic_energy": "O 67%, As 33%", "motion": "bends AsO₄ groups"}, {"frequency_cm-1": 419, "symmetry": "Eu (⊥ c)", "relative_intensity": 3, "raman_active": false, "kinetic_energy": "As 38%, O 31%, Cr 30%", "motion": "bends AsO₄ groups"}, {"frequency_cm-1": 439, "symmetry": "A2u (∥ c)", "relative_intensity": 24, "raman_active": false, "kinetic_energy": "O 52%, Cr 46%"}, {"frequency_cm-1": 492, "symmetry": "A1g", "relative_intensity": null, "raman_active": true, "kinetic_energy": "O 95%", "motion": "bends AsO₄ groups"}, {"frequency_cm-1": 846, "symmetry": "Eu (⊥ c)", "relative_intensity": 100, "raman_active": false, "kinetic_energy": "O 86%", "motion": "stretches As–O antisymmetrically"}, {"frequency_cm-1": 858, "symmetry": "A2u (∥ c)", "relative_intensity": 16, "raman_active": false, "kinetic_energy": "O 82%, As 18%", "motion": "stretches As–O antisymmetrically"}, {"frequency_cm-1": 863, "symmetry": "A1g", "relative_intensity": null, "raman_active": true, "kinetic_energy": "O 84%, As 16%", "motion": "stretches As–O"}, {"frequency_cm-1": 871, "symmetry": "Eg", "relative_intensity": null, "raman_active": true, "kinetic_energy": "O 86%", "motion": "stretches As–O antisymmetrically"}, {"frequency_cm-1": 932, "symmetry": "A2u (∥ c)", "relative_intensity": 9, "raman_active": false, "kinetic_energy": "O 97%", "motion": "stretches As–O symmetrically"}, {"frequency_cm-1": 966, "symmetry": "A1g", "relative_intensity": null, "raman_active": true, "kinetic_energy": "O 96%", "motion": "stretches As–O"}]}}, "structure": {"cell": {"a": 5.335, "c": 6.779}, "sites": [["La", "1a", 0, 0, 0], ["Cr", "1b", 0, 0, 0.5], ["As", "2d", "1/3", "2/3", 0.2378], ["O", "2d", "1/3", "2/3", 0.9915], ["O", "6i", 0.1593, 0.8407, 0.3086]], "relaxed_in": "r²SCAN+U (U = 1 eV on Cr)", "starting_structure": "a calculated one from the Alexandria database"}, "ground_state": {"method": "r²SCAN+U", "program": "dft", "energy_above_hull_meV_per_atom": 90, "magnetic_order": "antiferromagnetic"}, "notes_on_the_results": {"notes": ["Those differ slightly, which adds to the error of any difference between the runs, and can by itself fail a check.", "The field's k-mesh was a little too coarse. So HSE06's response is corrected by half of the change that PBEsol+U shows from that mesh to a converged one, since HSE06's electronic permittivity changed by about that share in our tests. Uncorrected, the mean electronic permittivity is 3.37. In our tests HSE06's electronic permittivity was 5% below the measured one in MnO, and 7 to 25% below PBEsol+U's in four oxides.", "No line or strength counts as a value, since the structure is unstable.", "The Born charges, as means over directions and each element's atoms, are 4.18 for La, 3.84 for Cr, 3.87 for As and −1.97 for O. A line's dipole needn't follow from the mean Born charges, since their principal values run from 2.85 to 4.38 for As and from −3.55 to −0.97 for O.", "An imaginary frequency means that in r²SCAN+U the crystal would distort along that vibration. Moving the atoms along the vibration at 97i cm⁻¹ would lower the space group to P-3."]}, "run_times": {"this_property": ["r²SCAN+U finite-difference Γ-point phonons with their ground state (24 atoms, 36 k-points, spin-polarised): 2.7 min on 16 vCPUs (AMD EPYC).", "r²SCAN+U single point with Berry-phase polarisation, 23 runs (24 atoms, 5×5×5 k-mesh, spin-polarised): 12 s to 2.2 min each on 16 vCPUs, summing to 26 min.", "HSE06 single point (24 atoms, 12 k-points, spin-polarised): 23 s on 16 vCPUs (AMD EPYC).", "HSE06 DFPT permittivity and Born charges with their ground state (24 atoms, 12 k-points, spin-polarised): 20 min on 32 vCPUs (Intel Xeon).", "PBEsol+U single point (24 atoms, 36 k-points, spin-polarised): 31 s on 4 vCPUs (Intel Xeon).", "PBEsol+U single point (24 atoms, 135 k-points, spin-polarised): 11 s on 16 vCPUs (AMD EPYC).", "PBEsol+U single point with band energies, 3 runs (24 atoms, 135 k-points, spin-polarised): from 11 s (bands at 25 k-points) to 31 s (bands at 45 k-points) on 16 vCPUs, summing to 68 s.", "PBEsol+U DFPT permittivity and Born charges with their ground state (24 atoms, 12 k-points, spin-polarised): 66 s on 16 vCPUs (AMD EPYC).", "PBEsol+U DFPT permittivity and Born charges with their ground state (24 atoms, 45 k-points, further k-points of its own for the field's response, spin-polarised): 29 s on 16 vCPUs (AMD EPYC).", "Together these used 19 vCPU-hours."]}}